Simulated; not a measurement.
{"formula": "Pd2TiSn", "space_group": "Fm-3m", "property": "surface energy and work function", "of": {"face": "(1 1 1)", "terminations": ["Ti, with Pd at 0.93 Å beneath it as cut", "Pd, with Sn at 0.93 Å beneath it as cut"]}, "method": {"name": "r²SCAN on a slab", "program": "dft", "known_error": "In our r²SCAN tests, work functions were 0.2 eV too low on average and up to 0.7 (37 faces of 16 crystals), and five elements' mean surface energies within 21% of measurement; compounds' are untested."}, "notes": ["The surface stress is rough: in our test on one face of a metal, it went from 0.8 to 1.9 N/m with the mesh and the thickness.", "The cut breaks 22.4 Pd–Ti (2.78 Å), 16.8 Pd–Pd (3.21 Å), 16.8 Ti–Sn (3.21 Å) and 11.2 Pd–Sn (2.78 Å) bonds per nm², for the two new faces together.", "The slab's two sides differ, so its energy and stress are their means, and any pair of numbers is in the order of the terminations.", "The slab is bare and stoichiometric. A learned potential (PET-OMat) chose its cut and starting positions, from which r²SCAN relaxed it, with its middle held. A reconstruction may have been missed, and no other thickness was tried.", "The values leave out spin–orbit coupling."], "values": {"mean_surface_energy_J_per_m2": 1.48, "work_function_eV": [3.61, 4.02], "mean_tensile_surface_stress_averaged_over_directions_N_per_m": 1.3, "outer_atoms_move_out_from_slab_middle_A": [{"Ti": -0.32}, {"Pd": -0.37}]}, "structure": {"cell": {"a": 6.418}, "sites": [["Pd", "8c", 0.25, 0.25, 0.25], ["Ti", "4a", 0, 0, 0], ["Sn", "4b", 0.5, 0.5, 0.5]], "relaxed_in": "r²SCAN", "starting_structure": "a calculated one from the Materials Cloud three-dimensional crystals database, as copied in the data set Massive Atomic Diversity", "slab": {"atoms": 16, "thickness_A": 14.8, "surface_cell": {"a": 4.54, "b": 4.54, "gamma": 120.0}}}, "ground_state": {"method": "r²SCAN", "program": "dft", "energy_above_hull_meV_per_atom": 25, "magnetic_order": "none"}, "notes_on_the_results": {"notes": ["Another cut of this face gives 1.37 J/m²."]}, "run_times": {"this_property": ["The learned potential PET-OMat, first guess at the structure, which DFT may not use (4 atoms): 6 s on 4 vCPUs (Intel Xeon).", "The learned potential PET-OMat, screening and relaxations of candidate slabs, 3 runs (at most 112 atoms): from 41 s (1 face) to 81 s (8 faces) on 16 vCPUs (Intel Xeon), summing to 2.8 min.", "r²SCAN relaxation in a fixed cell, 5 runs (cell with vacuum): from 19 s (16 atoms, 64 k-points, 6 steps) to 2.7 min (40 atoms, 32 k-points, 8 steps) on 16 vCPUs (AMD EPYC), summing to 5.0 min.", "r²SCAN single point, 4 runs (cell with vacuum): from 18 s (20 atoms, 144 k-points) to 61 s (40 atoms, 72 k-points) on 16 vCPUs (AMD EPYC), summing to 3.0 min.", "r²SCAN single point, 6 runs: from 22 s (4 atoms, 2,592 k-points) to 1.9 min (8 atoms, 1,512 k-points) on 4 vCPUs (AMD EPYC), summing to 6.0 min.", "Together these used 3.3 vCPU-hours.", "These runs were for 5 cuts of its faces together."]}}